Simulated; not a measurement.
{"title": "HF breaking the Si–Ge dimer bond of (*Ge)(*GeH)(*Si)Si(OH), with a second HF as the proton's relay, on Si₀.₅Ge₀.₅(100), with OH on each dimer's Si and H on its Ge, on alternate sides of the row, at site 2", "sort": "cleavage of a dimer bond", "process": "chemical etching, by neutral molecules or atoms in a vacuum, with no ions, light or solvent", "equation": "(*Ge)(*GeH)(*Si)Si(OH) + HF(g) + HF(g) → (*Ge)(*Si)SiF(OH) + *GeH₂ + HF(g)", "notation": "A star marks an atom that is bound to the rest of the solid, a dot a dangling bond, and (g) one molecule or atom in the gas.", "surface": "Si₀.₅Ge₀.₅(100), with OH on each dimer's Si and H on its Ge, on alternate sides of the row.", "molecules": ["HF, hydrogen fluoride"], "series": [{"series": "A molecule breaks one of a surface atom's bonds (the etchant: HF; the surface: Si₀.₅Ge₀.₅(100), with OH on each dimer's Si and H on its Ge, on alternate sides of the row; the site: 2; the bond: to *GeH (a dimer bond); the atom's end groups: (OH); the atom's bonds to the solid: 3)", "what_changes": "the proton's relay", "here": "HF"}, {"series": "A molecule breaks one of a surface atom's bonds (the etchant: HF; the proton's relay: HF; the surface: Si₀.₅Ge₀.₅(100), with OH on each dimer's Si and H on its Ge, on alternate sides of the row; the site: 2; the atom's end groups: (OH); the atom's bonds to the solid: 3; the kind of bond: one to the solid)", "what_changes": "the bond", "here": "to *GeH (a dimer bond)"}, {"series": "A molecule breaks one of a surface atom's bonds (the etchant: HF; the proton's relay: HF; the atom's end groups: (OH); the atom's bonds to the solid: 3; the kind of bond: one to the solid)", "what_changes": "the surface and its site, and where an atom has unlike bonds the one that breaks", "here": "Si₀.₅Ge₀.₅(100), with OH on each dimer's Si and H on its Ge, on alternate sides of the row; site 2; (*Ge)(*GeH)(*Si)Si(OH); bond to *GeH (a dimer bond)"}], "method": {"slab": "The slab was cut from the bulk crystal, with 7 atomic layers and an H-capped back. The lowest 2 layers and their H are held. The best arrangements from annealing with the learned potential PET-MAD-S were at most 0.01 eV lower in DFT. For this record DFT relaxed all but the 32 held atoms of the slab's 84 (Ge₂₈Si₂₈H₂₄O₄), in a periodic cell of 11.07 by 11.07 Å at 90° (1.22 nm²) that is 27.5 Å high. The cell's sides and the held atoms' places were set beforehand, with our DFT code, another plane-wave PAW code.", "dft": "Plane-wave PAW DFT in VASP 6.6.1, with a cutoff of 500 eV, a 2×2 mesh of k-points shifted from Γ by 0.5 and 0.5 of a step, Gaussian smearing of 0.01 eV and a dipole correction. Each gas is one molecule in a box, at the same cutoff. The PAW datasets are VASP's F_GW_new, Ge_GW, Ge_d, H_GW, O_GW_new and Si, whose projectors are applied in real space on slabs. Of an element's two, the one with the d shell as valence is for its atoms in the bonds that the search named, those that leave, those bound to N, O or F before the step, and a gas's. Structures were converged on r²SCAN+rVV10's own forces, to 0.03 eV/Å unless a doubt says otherwise, by our optimiser, in which a learned potential only chooses the next point. Each energy is then a single point from a fresh start, with its total moment held at a whole number. Where a closed shell on a slab had orbitals that polarise easily, or a narrow gap, a start with opposed moments was tried too, and a triplet if that won, if the gap was narrow or, in r²SCAN+rVV10, if one atom had filled and empty levels close together. A molecule with a small gap was tried at other total moments. Other methods began from r²SCAN+rVV10's moments, and on a slab kept an open shell's total. The lowest state is given, and that search can miss a lower one. The values in HSE06-D3(BJ), rev-vdW-DF2 and RPBE are such single points on r²SCAN+rVV10's structures, and not those methods' own minima or saddles. RPBE has no dispersion term, so can put a state that dispersion binds, as it does a large adsorbed molecule, far too high. Short launches in RPBE start each run, seed its spins, and print the charges of r²SCAN+rVV10's orbitals, which they then hold still. Their energies and forces, of which VASP can warn, aren't used. HSE06's exact exchange is on VASP's coarser grid (PRECFOCK = Fast), which by an estimate puts about 1% of such cases off by 0.02 to 0.05 eV, or over 10% of a small value.", "search": "Paths were searched with the potential PET-MAD (PET-MAD-S 1.6, learned from r²SCAN without spin), with D3(BJ) added. From 1 choice of reacting atoms it relaxed 192 poses with the bonds half made, tried to climb from 21 of them to saddles, and drove the bonds from 16 other starts, and found 13 paths, repeats included. 3 of the lowest paths were then tried in DFT. The record gives one that runs downhill from the gas if there is one, and otherwise the lowest, preferring those without side reactions. Each saddle has a negative curvature in DFT, and was followed down on both sides. A lower path, or another reaction altogether, may exist. Any barrier between the gas and the path's start wasn't searched for in DFT. Beside those counts, a second search from 29 new starts, with another learned potential, offered DFT no further path. The lowest product was also sought by a second search, from new starts. Adsorbed forms were then sought again, by 236 relaxations on PET-MAD, this time also keeping those in which a proton passes to a base. DFT relaxed none of the new forms. DFT also relaxed an adsorbed form that an earlier search had met on this surface, for this step or another. That gave the adsorbed complex.", "clusters": "A value “on a cluster” is the slab's in HSE06-D3(BJ), plus the named method's less HSE06-D3(BJ)'s on H16F2Ge5OSi4, which is cut from each structure around the reacting atoms, with H on its 12 cut bonds. A gas is its own cluster. Those runs are PySCF's, all-electron and scalar-relativistic (X2C), with density fitting and no counterpoise correction. The functionals are in x2c-TZVPPall with added diffuse functions, and the VV10 and rVV10 terms are evaluated on densities that were converged without them. Whatever the cluster leaves out, such as most of a molecule's binding by dispersion, stays the hybrid's. As a test of the cut, the change from r²SCAN+rVV10 to HSE06-D3(BJ) in the barrier differs by 0.03 eV between cluster and slab, or 2% of that value. In six steps of deposition, ωB97M-V's values on a cluster lay a mean 0.07 eV (6%) from its values on the whole slab in our DFT code, mostly binding more, and 0.19 eV (25%) for one adsorption.", "zero_point_terms": "They are harmonic, from the vibrations of 13 atoms at and around the reacting bonds, with all the others held. DFT's are from central differences of 0.03 Å, which soften the turning of an X–H, so that a free H₂'s or HF's reads up to about 200i cm⁻¹. "}, "known_errors": ["Where 17 saddles from the same search were set against experiments, mostly for small molecules on silicon and metals, r²SCAN+rVV10's energy from the gas was off by 0.38 eV on average (70% of their mean size), and too low in 16. Against seven measured activation energies of eliminations from silanes, halodisilanes and germanes in the gas, r²SCAN+rVV10 with zero-point terms was off by 0.18 eV on average (8%), and missed our mark on the changes between like reactions (0.28 eV off, or about 100% of their mean size). On those molecules ωB97M-V (7%) and CCSD(T) (5%) met our marks. The highest step of one atom's removal didn't predict the measured activation energies of eight whole etches of Si and SiO₂, and missed our mark. Three of those, all by halogens or their atoms, had a stage for which no path to a stable product was found, and the other five were off by 0.8 eV on average (about 80%). These checks, and any counts of repeated searches, are from calculations in our DFT code, another code. The quickest 26 of 28 steps that were searched afresh in both codes had the same sort of outcome, though in one a search found only a part of the path. Their r²SCAN+rVV10 barriers and other energies differed by a mean 0.018 eV (under 2%), and by at most 0.05 eV but for two reaction energies (0.13 and 0.28 eV), whose searches probably found different products. The other 2 weren't compared.", "In a random 44 steps with a whole barrier, a harder search from another seed moved that by a mean 0.04 eV (3%), and lowered no highest saddle by over 0.05 eV, but in two it found only a barrier 0.3 or 0.5 eV (5 or 48%) higher. Of eight with a partial or stray path, it lowered one by 1.05 eV (75% of those barriers' mean). Of 11 with no barrier, it gave a saddle in one. ", "Energies are electronic ones, extrapolated to no smearing, with no zero-point, thermal or entropy terms and no spin–orbit coupling. They hold for this slab and coverage, and the slab's size wasn't varied for this case.", "A lower adsorbed form may still lie nearby. "], "doubts": ["The alloy is one random arrangement, with each layer half Ge and every dimer Si–Ge, whereas Ge gathers at a real face.", "Some of these results are doubtful; see the notes after them."], "reacting_bonds": {"mechanism_searched": "The reacting Si atom gains F, and the Ge atom from which it parts gains H. The proton goes by way of a second HF, which takes it and gives up one of its own.", "site_and_mechanism": "by a relay", "bonds_to_form": ["Si49–F85", "F87–H86", "Ge52–H88"], "bonds_to_break": ["F85–H86", "F87–H88", "Si49–Ge52"]}, "outcome": "Two saddles were found on the path.", "values": [{"quantity": "barrier", "definition": "The energy of saddle 1 less that of the adsorbed complex. It's the path's largest rise from a minimum to a later saddle. The path itself starts 0.57 eV above the latter, and no barrier between those two was calculated.", "eV": {"r²SCAN+rVV10": 1.54, "HSE06-D3(BJ)": 1.73, "rev-vdW-DF2": 1.46, "RPBE": 1.44, "ωB97M-V on a cluster": 1.82}, "agreement": "The slab's 3 methods with dispersion span 0.27 eV, or 18% of r²SCAN+rVV10's value.", "zero_point_term_to_add_eV": {"r²SCAN+rVV10": -0.15}}, {"quantity": "saddle's energy from the gas", "definition": "The energy of saddle 1 less that of the reactants apart. It's negative where the saddle lies below the gas's level.", "eV": {"r²SCAN+rVV10": 0.08, "HSE06-D3(BJ)": 0.4, "rev-vdW-DF2": 0.08, "RPBE": 0.75, "ωB97M-V on a cluster": 0.51}, "agreement": "The slab's 3 methods with dispersion agree on the sign, and span 0.32 eV. RPBE, without dispersion, has the same sign as r²SCAN+rVV10.", "zero_point_term_to_add_eV": {"r²SCAN+rVV10": 0.02}}, {"quantity": "reverse barrier", "definition": "The energy of saddle 1 less that of the path's end. It's the largest such rise on the way back from the path's end.", "eV": {"r²SCAN+rVV10": 2.07, "HSE06-D3(BJ)": 2.13, "rev-vdW-DF2": 1.82, "RPBE": 1.76, "ωB97M-V on a cluster": 2.45}, "agreement": "The slab's 3 methods with dispersion span 0.31 eV, or 15% of r²SCAN+rVV10's value.", "zero_point_term_to_add_eV": {"r²SCAN+rVV10": -0.08}}, {"quantity": "adsorption energy", "definition": "The energy of the adsorbed complex less that of the reactants apart. It's negative where the gas binds, before it reacts. Only places near the reacting sites were searched.", "eV": {"r²SCAN+rVV10": -1.46, "HSE06-D3(BJ)": -1.33, "rev-vdW-DF2": -1.38, "RPBE": -0.7, "ωB97M-V on a cluster": -1.31}, "agreement": "The slab's 3 methods with dispersion agree on the sign, and span 0.13 eV, or 9% of r²SCAN+rVV10's value. RPBE, without dispersion, has the same sign as r²SCAN+rVV10.", "zero_point_term_to_add_eV": {"r²SCAN+rVV10": 0.17}}, {"quantity": "reaction energy", "definition": "The energy of the products apart less that of the reactants apart. It's negative where the step releases energy. The surface after was relaxed from this path's end, and may not be in its lowest form.", "eV": {"r²SCAN+rVV10": -1.47, "HSE06-D3(BJ)": -1.28, "rev-vdW-DF2": -1.29, "RPBE": -0.83, "ωB97M-V on a cluster": -1.49}, "agreement": "The slab's 3 methods with dispersion agree on the sign, and span 0.19 eV, or 13% of r²SCAN+rVV10's value. RPBE, without dispersion, has the same sign as r²SCAN+rVV10.", "zero_point_term_to_add_eV": {"r²SCAN+rVV10": 0.03}}, {"quantity": "reaction energy to the lowest product found", "definition": "The same equation's energy, to the lowest product of a separate search over sites and conformers, which a learned potential proposed and DFT relaxed. No path to that product was calculated. This case's series take this value. Its route or site: by a relay. In it Si49 is bonded to F85, O73, Si42 and Ge41; Ge52 is bonded to H88, H78, Ge44 and Ge45; F85 is bonded to Si49; H88 is bonded to Ge52.", "eV": {"r²SCAN+rVV10": -1.55, "HSE06-D3(BJ)": -1.37, "rev-vdW-DF2": -1.38, "RPBE": -0.92}, "agreement": "The slab's 3 methods with dispersion agree on the sign, and span 0.18 eV, or 12% of r²SCAN+rVV10's value. RPBE, without dispersion, has the same sign as r²SCAN+rVV10."}, {"quantity": "reaction energy before anything leaves", "definition": "The energy of the path's end less that of the reactants apart.", "eV": {"r²SCAN+rVV10": -1.98, "HSE06-D3(BJ)": -1.73, "rev-vdW-DF2": -1.74, "RPBE": -1.01, "ωB97M-V on a cluster": -1.94}, "agreement": "The slab's 3 methods with dispersion agree on the sign, and span 0.25 eV, or 13% of r²SCAN+rVV10's value. RPBE, without dispersion, has the same sign as r²SCAN+rVV10.", "zero_point_term_to_add_eV": {"r²SCAN+rVV10": 0.1}}, {"quantity": "desorption energy of what leaves", "definition": "The energy of the products apart less that of the path's end. It includes the surface's relaxation afterwards, and no barrier to it was searched for.", "eV": {"r²SCAN+rVV10": 0.52, "HSE06-D3(BJ)": 0.45, "rev-vdW-DF2": 0.45, "RPBE": 0.18, "ωB97M-V on a cluster": 0.45}, "agreement": "The slab's 3 methods with dispersion agree on the sign, and span 0.07 eV, or 13% of r²SCAN+rVV10's value. RPBE, without dispersion, has the same sign as r²SCAN+rVV10.", "zero_point_term_to_add_eV": {"r²SCAN+rVV10": -0.07}}], "rate_constants": {"about": "log₁₀ of rates in s⁻¹ over one saddle at one site, by harmonic transition-state theory. Each takes its method's energies, and r²SCAN+rVV10's quantum vibrations of the atoms that the zero-point terms cover, with those under 50 cm⁻¹ raised to that. The spread is that of the methods with dispersion. It isn't the whole error, since tunnelling, other paths, anharmonic motion and the other atoms' entropy are left out. None is given where a barrier is too low for the theory, or from a molecule that the method binds by under 3kT. They haven't been checked against measurements, and aren't rates of growth or etching.", "tables": [{"of": "From the adsorbed complex over saddle 1. The molecule can desorb instead, so this doesn't rank gases by how readily they react.", "rates": [{"celsius": 25, "log10_per_second": {"r²SCAN+rVV10": -11.2, "HSE06-D3(BJ)": -14.3, "rev-vdW-DF2": -9.8, "RPBE": -9.5, "ωB97M-V on a cluster": -15.9}, "spread_in_decades": 6.1}, {"celsius": 250, "log10_per_second": {"r²SCAN+rVV10": -0.9, "HSE06-D3(BJ)": -2.7, "rev-vdW-DF2": -0.2, "RPBE": 0.0, "ωB97M-V on a cluster": -3.6}, "spread_in_decades": 3.4}, {"celsius": 600, "log10_per_second": {"r²SCAN+rVV10": 4.6, "HSE06-D3(BJ)": 3.5, "rev-vdW-DF2": 5.0, "RPBE": 5.1, "ωB97M-V on a cluster": 2.9}, "spread_in_decades": 2.1}]}, {"of": "Backwards from the path's end over saddle 1. The molecule can desorb instead, so this doesn't rank gases by how readily they react.", "rates": [{"celsius": 25, "log10_per_second": {"r²SCAN+rVV10": -21.3, "HSE06-D3(BJ)": -22.4, "rev-vdW-DF2": -17.1, "RPBE": -16.1, "ωB97M-V on a cluster": -27.7}, "spread_in_decades": 10.6}, {"celsius": 250, "log10_per_second": {"r²SCAN+rVV10": -6.9, "HSE06-D3(BJ)": -7.5, "rev-vdW-DF2": -4.5, "RPBE": null, "ωB97M-V on a cluster": -10.6}, "spread_in_decades": 6.1}, {"celsius": 600, "log10_per_second": {"r²SCAN+rVV10": 0.8, "HSE06-D3(BJ)": 0.4, "rev-vdW-DF2": 2.2, "RPBE": null, "ωB97M-V on a cluster": -1.4}, "spread_in_decades": 3.6}]}]}, "notes": ["Where two minima follow each other on the path, the saddle between them wasn't located. They can differ in conformation or in bonding."], "states": {"about": "All of these are r²SCAN+rVV10's, unless a key names another method. An atom's number is its place in the cell, and a bonded neighbour is any atom within about 1.3 times the sum of the covalent radii, which at a saddle can be a mere contact. Energies count from the surface before the step, with any arriving gas far away. An imaginary wavenumber is from DFT's curvature along a direction that the optimiser's model gave, so its size is roughly a lower limit. Stiff vibrations are the harmonic ones above 1300 cm⁻¹, of the atoms around the reacting bonds alone. A slab's gap and edges are those of the whole thin slab at its k-points, surface states and underside included, so they aren't the material's own. Those points omit Γ, so they can overstate even the slab's gap, and serve only to compare states. Where a molecule has no bound empty level, its LUMO is a state of its box. The dipole is the whole cell's, and is positive where its positive end is on top. Bader's charges are left out where their basins were doubtful, and on a slab with covalent bonds between like atoms, where their signs can mislead. Hirshfeld's are on another scale, and are usually several times smaller. ", "in_order": [{"state": "the surface before the step", "is": "a minimum", "lengths_Å": {"Si49–Ge52": 2.46}, "stiff_vibrations_per_cm": [2041, 3799], "bonded_neighbours_Å": {"Si49": "O73 1.66, Si42 2.36, Ge41 2.40, Ge52 2.46", "Ge52": "H78 1.54, Ge44 2.44, Ge45 2.45, Si49 2.46"}, "hirshfeld_charges_e": {"Si49": 0.18, "Ge52": 0.04}, "gap_eV": {"r²SCAN+rVV10": 1.49, "HSE06-D3(BJ)": 1.89}, "band_edges_from_the_vacuum_eV": {"r²SCAN+rVV10": {"highest_filled": -4.73, "lowest_empty": -3.24}, "HSE06-D3(BJ)": {"highest_filled": -4.99, "lowest_empty": -3.1}}, "dipole_e_Å": 0.22}, {"state": "the first arriving gas", "is": "a molecule of HF", "lengths_Å": {"F85–H86": 0.92}, "stiff_vibrations_per_cm": [4055], "bonded_neighbours_Å": {"F85": "H86 0.92", "H86": "F85 0.92"}, "hirshfeld_charges_e": {"F85": -0.22, "H86": 0.22}, "homo_lumo_gap_eV": {"r²SCAN+rVV10": 9.72, "HSE06-D3(BJ)": 10.73}}, {"state": "the second arriving gas", "is": "a molecule of HF", "lengths_Å": {"F87–H88": 0.92}, "stiff_vibrations_per_cm": [4055], "bonded_neighbours_Å": {"F87": "H88 0.92", "H88": "F87 0.92"}, "hirshfeld_charges_e": {"F87": -0.22, "H88": 0.22}, "homo_lumo_gap_eV": {"r²SCAN+rVV10": 9.72, "HSE06-D3(BJ)": 10.73}}, {"state": "the adsorbed complex", "is": "a minimum off the path, the lowest that was found with the gas whole, which may lie at another site", "energy_eV": -1.46, "lengths_Å": {"F87–H86": 4.71, "F85–H86": 0.97, "F87–H88": 0.97, "H86–O76": 1.54, "H88–O73": 1.58}, "stiff_vibrations_per_cm": [2046, 3022, 3069, 3620], "bonded_neighbours_Å": {"O73": "H74 0.97, Si49 1.69", "O76": "H77 0.96, Si51 1.70", "F85": "H86 0.97", "H86": "F85 0.97", "F87": "H88 0.97", "H88": "F87 0.97"}, "hirshfeld_charges_e": {"O73": -0.25, "O76": -0.23, "F85": -0.19, "H86": 0.13, "F87": -0.2, "H88": 0.13}, "gap_eV": {"r²SCAN+rVV10": 1.46, "HSE06-D3(BJ)": 1.86}, "dipole_e_Å": 0.03}, {"state": "the path's start", "is": "a minimum", "energy_eV": -0.88, "lengths_Å": {"Si49–F85": 3.73, "F87–H86": 1.64, "Ge52–H88": 2.53, "F85–H86": 0.94, "F87–H88": 0.97, "Si49–Ge52": 2.47}}, {"state": "saddle 1", "is": "a saddle", "energy_eV": 0.08, "lengths_Å": {"Si49–F85": 3.53, "F87–H86": 1.42, "Ge52–H88": 1.82, "F85–H86": 0.98, "F87–H88": 1.38, "Si49–Ge52": 2.9}, "angles_deg": {"H86–F85–Si49": 62, "Ge52–Si49–F85": 98, "F85–H86–F87": 169, "H88–F87–H86": 113, "F87–H88–Ge52": 127, "Si49–Ge52–H88": 38}, "imaginary_wavenumber_per_cm": 1002, "stiff_vibrations_per_cm": [2087, 2823, 3397], "bonded_neighbours_Å": {"Si49": "O73 1.62, H88 1.86, Si42 2.36, Ge41 2.41, Ge52 2.90", "Ge52": "H78 1.53, H88 1.82, Ge44 2.44, Ge45 2.45, Si49 2.90", "F85": "H86 0.98", "H86": "F85 0.98", "F87": "none", "H88": "Ge52 1.82, Si49 1.86"}, "hirshfeld_charges_e": {"Si49": 0.24, "Ge52": 0.12, "F85": -0.21, "H86": 0.11, "F87": -0.2, "H88": 0.01}, "gap_eV": {"r²SCAN+rVV10": 1.53, "HSE06-D3(BJ)": 1.93}, "dipole_e_Å": -0.28}, {"state": "intermediate 1", "is": "a minimum", "energy_eV": -0.59, "lengths_Å": {"Si49–F85": 3.38, "F87–H86": 1.19, "Ge52–H88": 1.68, "F85–H86": 1.09, "F87–H88": 2.64, "Si49–Ge52": 3.35}, "other_bonds_since_the_reactants": "Si49–H88 formed"}, {"state": "intermediate 2", "is": "a minimum", "energy_eV": -0.51, "lengths_Å": {"Si49–F85": 2.79, "F87–H86": 1.04, "Ge52–H88": 1.67, "F85–H86": 1.26, "F87–H88": 4.06, "Si49–Ge52": 3.31}, "other_bonds_since_the_reactants": "Si49–H88 formed"}, {"state": "saddle 2", "is": "a saddle", "energy_eV": -0.51, "lengths_Å": {"Si49–F85": 2.57, "F87–H86": 1.03, "Ge52–H88": 1.68, "F85–H86": 1.28, "F87–H88": 4.05, "Si49–Ge52": 3.3}, "angles_deg": {"H86–F85–Si49": 151, "Ge52–Si49–F85": 62, "F85–H86–F87": 174, "H88–F87–H86": 33, "F87–H88–Ge52": 68, "Si49–Ge52–H88": 6}, "stiff_vibrations_per_cm": [1807, 2118, 2167, 3571], "bonded_neighbours_Å": {"Si49": "O73 1.62, H88 1.64, Si42 2.36, Ge41 2.38", "Ge52": "H78 1.53, H88 1.68, Ge44 2.42, Ge45 2.43", "F85": "none", "H86": "F87 1.03", "F87": "H86 1.03", "H88": "Si49 1.64, Ge52 1.68"}, "hirshfeld_charges_e": {"Si49": 0.29, "Ge52": 0.2, "F85": -0.26, "H86": 0.09, "F87": -0.23, "H88": -0.08}, "gap_eV": {"r²SCAN+rVV10": 1.51, "HSE06-D3(BJ)": 1.94}, "dipole_e_Å": -0.39}, {"state": "the path's end", "is": "a minimum", "energy_eV": -1.98, "lengths_Å": {"Si49–F85": 1.64, "F87–H86": 0.94, "Ge52–H88": 1.53, "F85–H86": 1.68, "F87–H88": 2.76, "Si49–Ge52": 4.32}, "stiff_vibrations_per_cm": [2103, 2137, 3663, 3798], "bonded_neighbours_Å": {"Si49": "O73 1.64, F85 1.64, Si42 2.35, Ge41 2.39", "Ge52": "H88 1.53, H78 1.53, Ge44 2.43, Ge45 2.43", "F85": "Si49 1.64", "H86": "F87 0.94", "F87": "H86 0.94", "H88": "Ge52 1.53"}, "hirshfeld_charges_e": {"Si49": 0.31, "Ge52": 0.1, "F85": -0.15, "H86": 0.15, "F87": -0.18, "H88": -0.06}, "gap_eV": {"r²SCAN+rVV10": 1.55, "HSE06-D3(BJ)": 1.96}, "dipole_e_Å": 0.06}, {"state": "the surface after the step", "is": "a minimum", "lengths_Å": {"Si49–F85": 1.61, "Ge52–H88": 1.53, "Si49–Ge52": 4.29}, "stiff_vibrations_per_cm": [2098, 2134, 3802], "bonded_neighbours_Å": {"Si49": "F85 1.61, O73 1.64, Si42 2.35, Ge41 2.39", "Ge52": "H88 1.53, H78 1.54, Ge44 2.43, Ge45 2.43", "F85": "Si49 1.61", "H88": "Ge52 1.53"}, "hirshfeld_charges_e": {"Si49": 0.31, "Ge52": 0.1, "F85": -0.19, "H88": -0.06}, "gap_eV": {"r²SCAN+rVV10": 1.55, "HSE06-D3(BJ)": 1.95}, "band_edges_from_the_vacuum_eV": {"r²SCAN+rVV10": {"highest_filled": -4.7, "lowest_empty": -3.16}, "HSE06-D3(BJ)": {"highest_filled": -4.97, "lowest_empty": -3.02}}, "dipole_e_Å": 0.23}, {"state": "the leaving gas", "is": "a molecule of HF", "lengths_Å": {"F87–H86": 0.92}, "stiff_vibrations_per_cm": [4047], "bonded_neighbours_Å": {"H86": "F87 0.92", "F87": "H86 0.92"}, "hirshfeld_charges_e": {"H86": 0.22, "F87": -0.22}, "homo_lumo_gap_eV": {"r²SCAN+rVV10": 9.72, "HSE06-D3(BJ)": 10.72}}]}, "structures": {"about": "Positions in Å of the reacting groups and the atoms that hold them, with the vacuum along +z. The minima and saddles are r²SCAN+rVV10's. The slab is periodic in its plane, so two bonded atoms may be printed a cell apart.", "the path's start": "Ge41 4.21 4.08 13.98; Si42 6.99 6.85 13.85; Ge44 6.82 1.40 13.95; Ge45 9.66 4.24 13.84; Si49 6.04 5.13 15.15; Ge52 7.75 3.35 15.08; O73 5.73 5.68 16.66; H78 8.25 3.03 16.56; F85 4.90 3.71 18.40; H86 5.56 3.05 18.35; F87 6.75 1.97 18.01; H88 7.38 2.38 17.38", "saddle 1": "Ge41 4.18 4.08 13.97; Si42 7.02 6.84 13.84; Ge44 6.82 1.39 13.94; Ge45 9.65 4.27 13.82; Si49 5.91 5.24 15.17; Ge52 7.94 3.16 15.18; O73 5.57 5.99 16.57; H78 8.48 2.81 16.57; F85 4.28 4.35 18.17; H86 4.82 3.66 17.72; F87 5.67 2.88 16.90; H88 6.38 3.62 15.97", "saddle 2": "Ge41 4.15 4.06 13.98; Si42 6.97 6.90 13.85; Ge44 6.79 1.34 13.95; Ge45 9.72 4.23 13.82; Si49 5.79 5.33 15.16; Ge52 8.10 2.98 15.16; O73 5.57 5.87 16.67; H78 8.35 2.87 16.66; F85 5.46 3.30 16.69; H86 5.90 2.46 17.55; F87 6.26 1.71 18.16; H88 7.06 4.30 15.15", "the path's end": "Ge41 4.15 4.09 13.95; Si42 6.97 6.90 13.85; Ge44 6.84 1.39 13.97; Ge45 9.68 4.21 13.87; Si49 5.49 5.65 15.17; Ge52 8.53 2.58 15.26; O73 4.61 6.76 15.99; H78 9.59 1.51 15.55; F85 6.31 4.80 16.31; H86 5.93 3.41 17.18; F87 5.59 2.66 17.64; H88 8.11 3.13 16.62"}, "notes_on_the_results": {"doubts": ["The path's start lies 0.57 eV above the adsorbed complex. No path up to it was converged, so a higher saddle may lie there."]}, "run_times": ["search for the step's paths with the learned potential PET-MAD and D3(BJ) (88 atoms): 3,822 s on 16 vCPUs (Intel Xeon).", "starts for a second search with the learned potential PET-MAD and D3(BJ) (88 atoms): 294 s on 8 vCPUs (AMD EPYC).", "searches for saddles and their ends with a learned potential, and not DFT (88 atoms): 70 s on one shared H100.", "search for the lowest product with the learned potential PET-MAD and D3(BJ), 2 runs (86 to 88 atoms): 186 to 226 s each on 16 vCPUs (Intel Xeon).", "first guesses at the step's saddles with the learned potential PET-MAD and D3(BJ) (86 atoms): 211 s on 16 vCPUs (Intel Xeon).", "relaxations with a learned potential, and not DFT (86 atoms): 28 s on one shared H100.", "checks of the proposed structures with the learned potential PET-MAD and D3(BJ) (86 atoms): 16 s on 8 vCPUs (Intel Xeon).", "search for adsorbed complexes with the learned potential PET-MAD and D3(BJ), 2 runs (88 atoms): 487 to 723 s each on 16 vCPUs (AMD EPYC, Intel Xeon).", "single points of a molecule or a capped cluster in HSE06-D3(BJ), ωB97M-V, r²SCAN+rVV10, in a triple-zeta basis, in PySCF, 6 runs (24 to 28 atoms): 334 to 497 s each on 16 vCPUs (AMD EPYC).", "single points of a molecule or a capped cluster in HSE06-D3(BJ), ωB97M-V, r²SCAN+rVV10, in a triple-zeta basis, in PySCF, 2 runs (2 atoms): 7 to 10 s each on 8 vCPUs (AMD EPYC)."]}